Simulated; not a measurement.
{"formula": "Fe2NiIr", "space_group": "Cmmm", "property": "magnetocrystalline anisotropy and orbital moments", "method": {"name": "r²SCAN with spin–orbit coupling, in the projected form, by second variation, summed by tetrahedra, without the spins' canting", "program": "dft", "known_error": "On 20 ferromagnetic metals in our tests, given their measured structures and orders, it had the measured easy direction for 16 and the anisotropy constant within a factor of two for 10, but another order can reverse its sign. r²SCAN has no unique form for spins that can tilt. On 60 random magnets with small cells, in the DFT code but with smearing, older PAW data and coarser k-meshes, the spin–orbit part in its multicollinear form, which we trust less, differed from the projected form's by a median of 21%, and had the other sign for 6."}, "notes": ["With so heavy an element, second variation can be a third off a self-consistent result.", "The anisotropy is for 0 K, and includes the dipolar energy. We haven't tested the orbital moments against measurements.", "The remaining notes are on the crystal's structure and ground state.", "r²SCAN puts the magnetic metals Cr, Fe and Co too low in energy beside many of their compounds, so one that has been made can seem unstable, most of all where that element is among its competing phases.", "r²SCAN can give a metal moments that are too large, or that the real one lacks, and can choose the wrong order."], "values": {"anisotropy_constant_MJ_per_m3": 1.36, "anisotropy_energy_meV_per_magnetic_atom": 0.21, "easy_axis": "b", "hard_axis": "c", "direction_is_clear_of_the_k_point_error": true, "orbital_moments_μB": {"spins along b": {"Fe": 0.064}, "spins along a": {"Fe": 0.067}}}, "structure": {"cell": {"a": 5.323, "b": 6.797, "c": 2.75}, "sites": [["Fe", "4e", 0.25, 0.25, 0], ["Ni", "2c", 0.5, 0, 0.5], ["Ir", "2d", 0, 0, 0.5]], "relaxed_in": "r²SCAN", "starting_structure": "a calculated one from the Alexandria database"}, "ground_state": {"method": "r²SCAN", "program": "dft", "energy_above_hull_meV_per_atom": 68, "magnetic_order": "antiferromagnetic"}, "notes_on_the_results": {"notes": ["In the calculated order, spins are parallel out to 2.66 Å, and opposed in all of the Fe–Fe pairs at 2.75 Å and in none at 3.40 Å. The real crystal's pattern can be another.", "Spin–orbit coupling is added to the collinear state by second variation. In r²SCAN the spin moments within atomic spheres are Fe ±3.16 μB.", "The easiest direction is b. Spins along a cost 0.212 meV per magnetic atom more, and along c, the hardest, 1.627. The barrier between the first two is K = 1.36 MJ/m³, to within about 0.21 from the k-points and how they are summed.", "In meV per magnetic atom, the energy along a less that along b is made of +0.184 from spin–orbit coupling in second variation with smearing, +0.067 from removing the smearing and −0.038 from the dipolar fields between the atoms (without a sample's shape). Half the change in each element's spin–orbit energy is Fe −0.204, Ni +0.093, Ir +0.279. That splits what two elements cause together equally between them, and would add up to the first part if second order were exact.", "Orbital moments are means over a site's atoms, projected on orthogonalised (Löwdin) atomic orbitals, in second variation, and positive where parallel to the atom's spin.", "The dipolar part is summed over the spin density of the run without spin–orbit coupling. It leaves out each atom's field on itself, taking an atom to be all the points that lie nearest to it.", "In its projected form, r²SCAN sees the spin density only along the direction that is being tested, so a tilt of the spins away from that direction has no exchange field. Symmetry lets the spins cant when they lie along some of these directions. The projected form leaves out the energy of that canting, which can exceed the whole anisotropy, and reverse its sign.", "The finest k-mesh has 13,500 points. The directions' energies are summed on it by tetrahedra, which have no smearing but converge more slowly with the k-mesh. The density, the spin and orbital moments and the elements' shares have a Gaussian smearing of 0.1 eV. The PAW data and the cutoff, of 627 eV, are the defaults of the DFT code."]}, "run_times": {"this_property": ["r²SCAN single point (8 atoms, 500 k-points, spin-polarised): 32 s on 4 vCPUs (Intel Xeon).", "NumPy and SciPy, dipolar sum over the spin density: 3 s on 4 vCPUs (Intel Xeon).", "r²SCAN single point with force-theorem magnetic anisotropy, continued from the converged state, 2 runs (8 atoms, 500 k-points, spin-polarised): 5.5 min (4,000-point k-mesh for the non-self-consistent bands) and 13 min (13,500-point k-mesh for the non-self-consistent bands) on 4 vCPUs (Intel Xeon).", "Together these used 77 vCPU-minutes."]}}